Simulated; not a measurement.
{"formula": "Tl2Mn(H2P2O7)2·2H2O", "space_group": "P-1", "property": "band gap and magnetic moments under pressure", "method": {"name": "r²SCAN+U (U = 1.7 eV on Mn), from cells of slightly less and more volume with the shape and atoms relaxed, at 0 K", "program": "dft", "known_error": "In our tests of r²SCAN on nine mostly stiff crystals without moments, the gap's dE/d ln V was on average 1.0 eV from the measured one and its dE/dP 7 meV per GPa, though a soft crystal's error per GPa can be many times that, and those tests say nothing of a magnet's slopes."}, "notes": ["The slopes leave out spin–orbit coupling, which can change them.", "The remaining notes are on the crystal's structure and ground state.", "In our tests on oxides of divalent Mn or Ni, the gap in r²SCAN with a U was mostly too narrow, by up to 1.8 eV.", "With spin–orbit coupling a gap in r²SCAN+U is usually too narrow, so it needn't be nearer the real one than the gap without.", "r²SCAN+U can choose the wrong magnetic order, or give one to a crystal that really has none."], "caution": "Some of these results are doubtful; see the notes after them.", "values": {"gap_slope_with_pressure_meV_per_GPa": 16.7, "gap_slope_with_log_volume_eV": -0.36, "least_direct_gap_slope_with_log_volume_eV": -0.41, "log_moment_slope_with_log_volume": 0.0, "hydrostatic_bulk_modulus_GPa": 21.7}, "structure": {"cell": {"a": 6.931, "b": 7.542, "c": 7.749, "alpha": 80.22, "beta": 72.51, "gamma": 84.37}, "sites": [["Tl", "2i", 0.3914, 0.7667, 0.2017], ["Mn", "1a", 0, 0, 0], ["H", "2i", 0.1104, 0.3254, 0.7804], ["H", "2i", 0.1249, 0.1936, 0.6383], ["H", "2i", 0.2376, 0.4542, 0.034], ["H", "2i", 0.4433, 0.2376, 0.4175], ["P", "2i", 0.1697, 0.2292, 0.2579], ["P", "2i", 0.2489, 0.6884, 0.7466], ["O", "2i", 0.0527, 0.2183, 0.7626], ["O", "2i", 0.0695, 0.7377, 0.6504], ["O", "2i", 0.2016, 0.1063, 0.1163], ["O", "2i", 0.2256, 0.4958, 0.8409], ["O", "2i", 0.2538, 0.1624, 0.4156], ["O", "2i", 0.2465, 0.8245, 0.8682], ["O", "2i", 0.2539, 0.4181, 0.1631], ["O", "2i", 0.4344, 0.7036, 0.5722]], "relaxed_in": "r²SCAN+U (U = 1.7 eV on Mn)", "starting_structure": "a calculated one from the Materials Project"}, "ground_state": {"method": "r²SCAN+U", "program": "dft", "energy_above_hull_meV_per_atom": 0, "band_gap_eV": 4.07, "band_gap_with_spin_orbit_eV": 3.72, "magnetic_order": "ferromagnetic", "kind_of_order_is_decided_in_this_method": false}, "notes_on_the_results": {"notes": ["With 2% less and more volume (steps of 0.02 in ln V), and the shape and atoms relaxed, in the same magnetic order, the pressure changes by +0.46 and −0.41 GPa, which is a bulk modulus of 21.7 GPa. Each 1% of volume changes a by 0.30%, b by 0.32% and c by 0.19%, and the angles too.", "The r²SCAN+U gap changes by +8 meV when squeezed and by −7 meV when stretched, so dE/d ln V is −0.36 eV and dE/dP is 16.7 meV per GPa.", "The least direct gap changes by +9 meV when squeezed and by −8 meV when stretched, so its dE/d ln V is −0.41 eV and its dE/dP is 18.8 meV per GPa.", "The integral of the spin density's size, which is 0.16 μB per atom, changes by 0.00% when squeezed and by 0.00% when stretched, so d ln m/d ln V is 0.00. The net moment doesn't change.", "A slope of under 1 eV in the volume is within the method's error, so even its sign is unsure.", "The remaining notes are on the crystal's structure and ground state.", "The magnetic order is undecided, since the lowest states are too close to rank with confidence."]}, "run_times": {"this_property": ["r²SCAN+U relaxation in a fixed cell, 11 runs (31 atoms, 120 k-points, spin-polarised): from 45 s (1 step) to 3.0 min (9 steps) on 16 vCPUs (AMD EPYC), summing to 22 min.", "r²SCAN+U single point with band energies, 3 runs (31 atoms, 120 k-points, bands at 71 k-points, spin-polarised): 40 to 52 s each on 16 vCPUs (AMD EPYC), summing to 2.3 min.", "Together these used 6.4 vCPU-hours."]}}